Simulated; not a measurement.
{"series": "A molecule breaks one of a surface atom's bonds (the etchant: HF; the proton's relay: none; the surface: α-cristobalite SiO₂(101) with 4.9 Cl per nm²; the site: 1; the atom's end groups at first: Cl; the kind of bond: one to the solid; the earlier steps' gas: HCl)", "what_changes": "the number of earlier steps on that atom", "about": "These values are gathered from the members' own records, and the series may have further members that aren't given here. A pair of members is compared in the methods that have both. The methods disagree on it if two put it in opposite orders, each by more than any stated margin, and it's otherwise too close to tell if one is within that margin. Signs are counted likewise. A percentage is null where the mean size is within the margin. Agreement between methods doesn't show that they're right.", "quantities": [{"quantity": "the barrier from the lowest earlier minimum on the surface to the saddle, in eV", "methods_and_checks": ["Plane-wave PAW DFT on slabs in VASP 6.6.1, with no zero-point terms. A learned potential proposed the structures, r²SCAN+rVV10 converged them, and any other method is a single point on those. Where 17 saddles from the same search were set against experiments, mostly for small molecules on silicon and metals, r²SCAN+rVV10's energy from the gas was off by 0.38 eV on average (70% of their mean size), and too low in 16. Against seven measured activation energies of eliminations from silanes, halodisilanes and germanes in the gas, r²SCAN+rVV10 with zero-point terms was off by 0.18 eV on average (8%), and missed our mark on the changes between like reactions (0.28 eV off, or about 100% of their mean size). On those molecules ωB97M-V (7%) and CCSD(T) (5%) met our marks. The highest step of one atom's removal didn't predict the measured activation energies of eight whole etches of Si and SiO₂, and missed our mark. Three of those, all by halogens or their atoms, had a stage for which no path to a stable product was found, and the other five were off by 0.8 eV on average (about 80%). These checks, and any counts of repeated searches, are from calculations in our DFT code, another code. The quickest 26 of 28 steps that were searched afresh in both codes had the same sort of outcome, though in one a search found only a part of the path. Their r²SCAN+rVV10 barriers and other energies differed by a mean 0.018 eV (under 2%), and by at most 0.05 eV but for two reaction energies (0.13 and 0.28 eV), whose searches probably found different products. The other 2 weren't compared. RPBE has no dispersion term, so can put a state that dispersion binds, as it does a large adsorbed molecule, far too high. The methods' agreement is therefore also counted without it. A value “on a cluster” is a hybrid's on the slab, corrected to the named method on a cluster that is cut from it, and so isn't independent of that hybrid's."], "members": [{"member": "0, (*O)₃SiCl, bond to *O (a back bond)", "r²SCAN+rVV10": 1.26, "CCSD(T) on a cluster": 1.42, "HSE06-D3(BJ)": 1.29, "rev-vdW-DF2": 1.17, "RPBE": 1.29, "ωB97M-V on a cluster": 1.31}, {"member": "1, (*O)₂SiCl₂, bond to *O (a back bond)", "r²SCAN+rVV10": 1.36, "CCSD(T) on a cluster": 1.51, "HSE06-D3(BJ)": 1.39, "rev-vdW-DF2": 1.25, "RPBE": 1.37, "ωB97M-V on a cluster": 1.39}, {"member": "2, (*O)SiCl₃, bond to *O (a back bond)", "r²SCAN+rVV10": 0.91, "CCSD(T) on a cluster": 0.99, "HSE06-D3(BJ)": 0.88, "rev-vdW-DF2": 0.84, "RPBE": 0.91, "ωB97M-V on a cluster": 0.91}], "agreement": {"margin": 0.03, "all methods but CCSD(T) on a cluster and RPBE and ωB97M-V on a cluster": {"on_each_member's_sign": {"agree": 3, "disagree": 0}, "on_each_pair's_order": {"agree": 3, "disagree": 0}}, "all methods": {"on_each_member's_sign": {"agree": 3, "disagree": 0}, "on_each_pair's_order": {"agree": 3, "disagree": 0}}, "HSE06-D3(BJ) against r²SCAN+rVV10": {"on_each_member's_sign": {"agree": 3, "disagree": 0}, "on_each_pair's_order": {"agree": 3, "disagree": 0}, "mean_difference": 0.01, "mean_absolute_difference_as_percent_of_the_mean_size": 2.5, "mean_absolute_difference_in_changes_between_members_as_percent_of_their_mean_size": 13.3}, "rev-vdW-DF2 against r²SCAN+rVV10": {"on_each_member's_sign": {"agree": 3, "disagree": 0}, "on_each_pair's_order": {"agree": 3, "disagree": 0}, "mean_difference": -0.09, "mean_absolute_difference_as_percent_of_the_mean_size": 7.6, "mean_absolute_difference_in_changes_between_members_as_percent_of_their_mean_size": 8.9}, "CCSD(T) on a cluster against r²SCAN+rVV10": {"on_each_member's_sign": {"agree": 3, "disagree": 0}, "on_each_pair's_order": {"agree": 3, "disagree": 0}, "mean_difference": 0.13, "mean_absolute_difference_as_percent_of_the_mean_size": 11.0, "mean_absolute_difference_in_changes_between_members_as_percent_of_their_mean_size": 17.8}, "RPBE against r²SCAN+rVV10": {"on_each_member's_sign": {"agree": 3, "disagree": 0}, "on_each_pair's_order": {"agree": 3, "disagree": 0}, "mean_difference": 0.0133, "mean_absolute_difference_as_percent_of_the_mean_size": 1.1, "mean_absolute_difference_in_changes_between_members_as_percent_of_their_mean_size": 6.7}, "ωB97M-V on a cluster against r²SCAN+rVV10": {"on_each_member's_sign": {"agree": 3, "disagree": 0}, "on_each_pair's_order": {"agree": 3, "disagree": 0}, "mean_difference": 0.0267, "mean_absolute_difference_as_percent_of_the_mean_size": 2.3, "mean_absolute_difference_in_changes_between_members_as_percent_of_their_mean_size": 11.1}}}, {"quantity": "the largest rise on the whole way from the reactants to the products, any desorption included, in eV", "methods_and_checks": ["Plane-wave PAW DFT on slabs in VASP 6.6.1, with no zero-point terms. A learned potential proposed the structures, r²SCAN+rVV10 converged them, and any other method is a single point on those. Where 17 saddles from the same search were set against experiments, mostly for small molecules on silicon and metals, r²SCAN+rVV10's energy from the gas was off by 0.38 eV on average (70% of their mean size), and too low in 16. Against seven measured activation energies of eliminations from silanes, halodisilanes and germanes in the gas, r²SCAN+rVV10 with zero-point terms was off by 0.18 eV on average (8%), and missed our mark on the changes between like reactions (0.28 eV off, or about 100% of their mean size). On those molecules ωB97M-V (7%) and CCSD(T) (5%) met our marks. The highest step of one atom's removal didn't predict the measured activation energies of eight whole etches of Si and SiO₂, and missed our mark. Three of those, all by halogens or their atoms, had a stage for which no path to a stable product was found, and the other five were off by 0.8 eV on average (about 80%). These checks, and any counts of repeated searches, are from calculations in our DFT code, another code. The quickest 26 of 28 steps that were searched afresh in both codes had the same sort of outcome, though in one a search found only a part of the path. Their r²SCAN+rVV10 barriers and other energies differed by a mean 0.018 eV (under 2%), and by at most 0.05 eV but for two reaction energies (0.13 and 0.28 eV), whose searches probably found different products. The other 2 weren't compared. RPBE has no dispersion term, so can put a state that dispersion binds, as it does a large adsorbed molecule, far too high. The methods' agreement is therefore also counted without it. A value “on a cluster” is a hybrid's on the slab, corrected to the named method on a cluster that is cut from it, and so isn't independent of that hybrid's."], "members": [{"member": "0, (*O)₃SiCl, bond to *O (a back bond)", "r²SCAN+rVV10": 1.26, "CCSD(T) on a cluster": 1.42, "HSE06-D3(BJ)": 1.29, "rev-vdW-DF2": 1.17, "RPBE": 1.42, "ωB97M-V on a cluster": 1.31}, {"member": "1, (*O)₂SiCl₂, bond to *O (a back bond)", "r²SCAN+rVV10": 1.36, "CCSD(T) on a cluster": 1.51, "HSE06-D3(BJ)": 1.39, "rev-vdW-DF2": 1.25, "RPBE": 1.54, "ωB97M-V on a cluster": 1.39}, {"member": "2, (*O)SiCl₃, bond to *O (a back bond)", "r²SCAN+rVV10": 0.91, "CCSD(T) on a cluster": 0.99, "HSE06-D3(BJ)": 0.88, "rev-vdW-DF2": 0.84, "RPBE": 1.15, "ωB97M-V on a cluster": 0.91}], "agreement": {"margin": 0.03, "all methods but CCSD(T) on a cluster and RPBE and ωB97M-V on a cluster": {"on_each_member's_sign": {"agree": 3, "disagree": 0}, "on_each_pair's_order": {"agree": 3, "disagree": 0}}, "all methods": {"on_each_member's_sign": {"agree": 3, "disagree": 0}, "on_each_pair's_order": {"agree": 3, "disagree": 0}}, "HSE06-D3(BJ) against r²SCAN+rVV10": {"on_each_member's_sign": {"agree": 3, "disagree": 0}, "on_each_pair's_order": {"agree": 3, "disagree": 0}, "mean_difference": 0.01, "mean_absolute_difference_as_percent_of_the_mean_size": 2.5, "mean_absolute_difference_in_changes_between_members_as_percent_of_their_mean_size": 13.3}, "rev-vdW-DF2 against r²SCAN+rVV10": {"on_each_member's_sign": {"agree": 3, "disagree": 0}, "on_each_pair's_order": {"agree": 3, "disagree": 0}, "mean_difference": -0.09, "mean_absolute_difference_as_percent_of_the_mean_size": 7.6, "mean_absolute_difference_in_changes_between_members_as_percent_of_their_mean_size": 8.9}, "CCSD(T) on a cluster against r²SCAN+rVV10": {"on_each_member's_sign": {"agree": 3, "disagree": 0}, "on_each_pair's_order": {"agree": 3, "disagree": 0}, "mean_difference": 0.13, "mean_absolute_difference_as_percent_of_the_mean_size": 11.0, "mean_absolute_difference_in_changes_between_members_as_percent_of_their_mean_size": 17.8}, "RPBE against r²SCAN+rVV10": {"on_each_member's_sign": {"agree": 3, "disagree": 0}, "on_each_pair's_order": {"agree": 3, "disagree": 0}, "mean_difference": 0.193, "mean_absolute_difference_as_percent_of_the_mean_size": 16.4, "mean_absolute_difference_in_changes_between_members_as_percent_of_their_mean_size": 17.8}, "ωB97M-V on a cluster against r²SCAN+rVV10": {"on_each_member's_sign": {"agree": 3, "disagree": 0}, "on_each_pair's_order": {"agree": 3, "disagree": 0}, "mean_difference": 0.0267, "mean_absolute_difference_as_percent_of_the_mean_size": 2.3, "mean_absolute_difference_in_changes_between_members_as_percent_of_their_mean_size": 11.1}}}, {"quantity": "the saddle's energy from the gas, in eV", "methods_and_checks": ["Plane-wave PAW DFT on slabs in VASP 6.6.1, with no zero-point terms. A learned potential proposed the structures, r²SCAN+rVV10 converged them, and any other method is a single point on those. Where 17 saddles from the same search were set against experiments, mostly for small molecules on silicon and metals, r²SCAN+rVV10's energy from the gas was off by 0.38 eV on average (70% of their mean size), and too low in 16. Against seven measured activation energies of eliminations from silanes, halodisilanes and germanes in the gas, r²SCAN+rVV10 with zero-point terms was off by 0.18 eV on average (8%), and missed our mark on the changes between like reactions (0.28 eV off, or about 100% of their mean size). On those molecules ωB97M-V (7%) and CCSD(T) (5%) met our marks. The highest step of one atom's removal didn't predict the measured activation energies of eight whole etches of Si and SiO₂, and missed our mark. Three of those, all by halogens or their atoms, had a stage for which no path to a stable product was found, and the other five were off by 0.8 eV on average (about 80%). These checks, and any counts of repeated searches, are from calculations in our DFT code, another code. The quickest 26 of 28 steps that were searched afresh in both codes had the same sort of outcome, though in one a search found only a part of the path. Their r²SCAN+rVV10 barriers and other energies differed by a mean 0.018 eV (under 2%), and by at most 0.05 eV but for two reaction energies (0.13 and 0.28 eV), whose searches probably found different products. The other 2 weren't compared. RPBE has no dispersion term, so can put a state that dispersion binds, as it does a large adsorbed molecule, far too high. The methods' agreement is therefore also counted without it. A value “on a cluster” is a hybrid's on the slab, corrected to the named method on a cluster that is cut from it, and so isn't independent of that hybrid's."], "members": [{"member": "0, (*O)₃SiCl, bond to *O (a back bond)", "r²SCAN+rVV10": 0.97, "CCSD(T) on a cluster": 1.24, "HSE06-D3(BJ)": 1.11, "rev-vdW-DF2": 0.95, "RPBE": 1.42, "ωB97M-V on a cluster": 1.11}, {"member": "1, (*O)₂SiCl₂, bond to *O (a back bond)", "r²SCAN+rVV10": 1.08, "CCSD(T) on a cluster": 1.35, "HSE06-D3(BJ)": 1.21, "rev-vdW-DF2": 1.06, "RPBE": 1.54, "ωB97M-V on a cluster": 1.21}, {"member": "2, (*O)SiCl₃, bond to *O (a back bond)", "r²SCAN+rVV10": 0.54, "CCSD(T) on a cluster": 0.78, "HSE06-D3(BJ)": 0.65, "rev-vdW-DF2": 0.58, "RPBE": 1.15, "ωB97M-V on a cluster": 0.66}], "agreement": {"margin": 0.03, "all methods but CCSD(T) on a cluster and RPBE and ωB97M-V on a cluster": {"on_each_member's_sign": {"agree": 3, "disagree": 0}, "on_each_pair's_order": {"agree": 3, "disagree": 0}}, "all methods": {"on_each_member's_sign": {"agree": 3, "disagree": 0}, "on_each_pair's_order": {"agree": 3, "disagree": 0}}, "HSE06-D3(BJ) against r²SCAN+rVV10": {"on_each_member's_sign": {"agree": 3, "disagree": 0}, "on_each_pair's_order": {"agree": 3, "disagree": 0}, "mean_difference": 0.127, "mean_absolute_difference_as_percent_of_the_mean_size": 14.7, "mean_absolute_difference_in_changes_between_members_as_percent_of_their_mean_size": 5.6}, "rev-vdW-DF2 against r²SCAN+rVV10": {"on_each_member's_sign": {"agree": 3, "disagree": 0}, "on_each_pair's_order": {"agree": 3, "disagree": 0}, "mean_difference": 0.0, "mean_absolute_difference_as_percent_of_the_mean_size": 3.1, "mean_absolute_difference_in_changes_between_members_as_percent_of_their_mean_size": 11.1}, "CCSD(T) on a cluster against r²SCAN+rVV10": {"on_each_member's_sign": {"agree": 3, "disagree": 0}, "on_each_pair's_order": {"agree": 3, "disagree": 0}, "mean_difference": 0.26, "mean_absolute_difference_as_percent_of_the_mean_size": 30.1, "mean_absolute_difference_in_changes_between_members_as_percent_of_their_mean_size": 5.6}, "RPBE against r²SCAN+rVV10": {"on_each_member's_sign": {"agree": 3, "disagree": 0}, "on_each_pair's_order": {"agree": 3, "disagree": 0}, "mean_difference": 0.507, "mean_absolute_difference_as_percent_of_the_mean_size": 58.7, "mean_absolute_difference_in_changes_between_members_as_percent_of_their_mean_size": 29.6}, "ωB97M-V on a cluster against r²SCAN+rVV10": {"on_each_member's_sign": {"agree": 3, "disagree": 0}, "on_each_pair's_order": {"agree": 3, "disagree": 0}, "mean_difference": 0.13, "mean_absolute_difference_as_percent_of_the_mean_size": 15.1, "mean_absolute_difference_in_changes_between_members_as_percent_of_their_mean_size": 3.7}}}, {"quantity": "the adsorption energy, in eV", "methods_and_checks": ["Plane-wave PAW DFT on slabs in VASP 6.6.1, with no zero-point terms. A learned potential proposed the structures, r²SCAN+rVV10 converged them, and any other method is a single point on those. Where 17 saddles from the same search were set against experiments, mostly for small molecules on silicon and metals, r²SCAN+rVV10's energy from the gas was off by 0.38 eV on average (70% of their mean size), and too low in 16. Against seven measured activation energies of eliminations from silanes, halodisilanes and germanes in the gas, r²SCAN+rVV10 with zero-point terms was off by 0.18 eV on average (8%), and missed our mark on the changes between like reactions (0.28 eV off, or about 100% of their mean size). On those molecules ωB97M-V (7%) and CCSD(T) (5%) met our marks. The highest step of one atom's removal didn't predict the measured activation energies of eight whole etches of Si and SiO₂, and missed our mark. Three of those, all by halogens or their atoms, had a stage for which no path to a stable product was found, and the other five were off by 0.8 eV on average (about 80%). These checks, and any counts of repeated searches, are from calculations in our DFT code, another code. The quickest 26 of 28 steps that were searched afresh in both codes had the same sort of outcome, though in one a search found only a part of the path. Their r²SCAN+rVV10 barriers and other energies differed by a mean 0.018 eV (under 2%), and by at most 0.05 eV but for two reaction energies (0.13 and 0.28 eV), whose searches probably found different products. The other 2 weren't compared. RPBE has no dispersion term, so can put a state that dispersion binds, as it does a large adsorbed molecule, far too high. The methods' agreement is therefore also counted without it. A value “on a cluster” is a hybrid's on the slab, corrected to the named method on a cluster that is cut from it, and so isn't independent of that hybrid's."], "members": [{"member": "0, (*O)₃SiCl, bond to *O (a back bond)", "r²SCAN+rVV10": -0.29, "CCSD(T) on a cluster": -0.19, "HSE06-D3(BJ)": -0.19, "rev-vdW-DF2": -0.21, "RPBE": 0.13, "ωB97M-V on a cluster": -0.21}, {"member": "1, (*O)₂SiCl₂, bond to *O (a back bond)", "r²SCAN+rVV10": -0.28, "CCSD(T) on a cluster": -0.16, "HSE06-D3(BJ)": -0.18, "rev-vdW-DF2": -0.19, "RPBE": 0.17, "ωB97M-V on a cluster": -0.18}, {"member": "2, (*O)SiCl₃, bond to *O (a back bond)", "r²SCAN+rVV10": -0.37, "CCSD(T) on a cluster": -0.21, "HSE06-D3(BJ)": -0.23, "rev-vdW-DF2": -0.26, "RPBE": 0.25, "ωB97M-V on a cluster": -0.25}], "agreement": {"margin": 0.03, "all methods but CCSD(T) on a cluster and RPBE and ωB97M-V on a cluster": {"on_each_member's_sign": {"agree": 3, "disagree": 0}, "on_each_pair's_order": {"agree": 2, "disagree": 0, "too_close_to_tell": 1}}, "all methods": {"on_each_member's_sign": {"agree": 0, "disagree": 3}, "on_each_pair's_order": {"agree": 0, "disagree": 2, "too_close_to_tell": 1}}, "HSE06-D3(BJ) against r²SCAN+rVV10": {"on_each_member's_sign": {"agree": 3, "disagree": 0}, "on_each_pair's_order": {"agree": 2, "disagree": 0, "too_close_to_tell": 1}, "mean_difference": 0.113, "mean_absolute_difference_as_percent_of_the_mean_size": 36.2, "mean_absolute_difference_in_changes_between_members_as_percent_of_their_mean_size": 44.4}, "rev-vdW-DF2 against r²SCAN+rVV10": {"on_each_member's_sign": {"agree": 3, "disagree": 0}, "on_each_pair's_order": {"agree": 2, "disagree": 0, "too_close_to_tell": 1}, "mean_difference": 0.0933, "mean_absolute_difference_as_percent_of_the_mean_size": 29.8, "mean_absolute_difference_in_changes_between_members_as_percent_of_their_mean_size": 33.3}, "CCSD(T) on a cluster against r²SCAN+rVV10": {"on_each_member's_sign": {"agree": 3, "disagree": 0}, "on_each_pair's_order": {"agree": 1, "disagree": 0, "too_close_to_tell": 2}, "mean_difference": 0.127, "mean_absolute_difference_as_percent_of_the_mean_size": 40.4, "mean_absolute_difference_in_changes_between_members_as_percent_of_their_mean_size": 66.7}, "RPBE against r²SCAN+rVV10": {"on_each_member's_sign": {"agree": 0, "disagree": 3}, "on_each_pair's_order": {"agree": 0, "disagree": 2, "too_close_to_tell": 1}, "mean_difference": 0.497, "mean_absolute_difference_as_percent_of_the_mean_size": 158.5, "mean_absolute_difference_in_changes_between_members_as_percent_of_their_mean_size": 222.2}, "ωB97M-V on a cluster against r²SCAN+rVV10": {"on_each_member's_sign": {"agree": 3, "disagree": 0}, "on_each_pair's_order": {"agree": 2, "disagree": 0, "too_close_to_tell": 1}, "mean_difference": 0.1, "mean_absolute_difference_as_percent_of_the_mean_size": 31.9, "mean_absolute_difference_in_changes_between_members_as_percent_of_their_mean_size": 44.4}}}, {"quantity": "the reaction energy, in eV", "methods_and_checks": ["Plane-wave PAW DFT on slabs in VASP 6.6.1, with no zero-point terms. A learned potential proposed the structures, r²SCAN+rVV10 converged them, and any other method is a single point on those. Where 17 saddles from the same search were set against experiments, mostly for small molecules on silicon and metals, r²SCAN+rVV10's energy from the gas was off by 0.38 eV on average (70% of their mean size), and too low in 16. Against seven measured activation energies of eliminations from silanes, halodisilanes and germanes in the gas, r²SCAN+rVV10 with zero-point terms was off by 0.18 eV on average (8%), and missed our mark on the changes between like reactions (0.28 eV off, or about 100% of their mean size). On those molecules ωB97M-V (7%) and CCSD(T) (5%) met our marks. The highest step of one atom's removal didn't predict the measured activation energies of eight whole etches of Si and SiO₂, and missed our mark. Three of those, all by halogens or their atoms, had a stage for which no path to a stable product was found, and the other five were off by 0.8 eV on average (about 80%). These checks, and any counts of repeated searches, are from calculations in our DFT code, another code. The quickest 26 of 28 steps that were searched afresh in both codes had the same sort of outcome, though in one a search found only a part of the path. Their r²SCAN+rVV10 barriers and other energies differed by a mean 0.018 eV (under 2%), and by at most 0.05 eV but for two reaction energies (0.13 and 0.28 eV), whose searches probably found different products. The other 2 weren't compared. RPBE has no dispersion term, so can put a state that dispersion binds, as it does a large adsorbed molecule, far too high. The methods' agreement is therefore also counted without it. A value “on a cluster” is a hybrid's on the slab, corrected to the named method on a cluster that is cut from it, and so isn't independent of that hybrid's."], "members": [{"member": "0, (*O)₃SiCl, bond to *O (a back bond)", "note": "It's to the lowest product found, which is at another bond or site than the path. The path's own is +0.48 eV in r²SCAN+rVV10.", "r²SCAN+rVV10": -0.4, "HSE06-D3(BJ)": -0.22, "rev-vdW-DF2": -0.29, "RPBE": 0.08}, {"member": "1, (*O)₂SiCl₂, bond to *O (a back bond)", "note": "It's to the lowest product found, which is at another bond or site than the path. The path's own is +0.19 eV in r²SCAN+rVV10.", "r²SCAN+rVV10": -0.64, "HSE06-D3(BJ)": -0.52, "rev-vdW-DF2": -0.55, "RPBE": -0.43}, {"member": "2, (*O)SiCl₃, bond to *O (a back bond)", "note": "It's to the lowest product found. The path's own is -0.07 eV in r²SCAN+rVV10.", "r²SCAN+rVV10": -0.14, "HSE06-D3(BJ)": 0.01, "rev-vdW-DF2": -0.1, "RPBE": -1.03}], "agreement": {"margin": 0.03, "all methods but RPBE": {"on_each_member's_sign": {"agree": 2, "disagree": 0, "too_close_to_tell": 1}, "on_each_pair's_order": {"agree": 3, "disagree": 0}}, "all methods": {"on_each_member's_sign": {"agree": 1, "disagree": 1, "too_close_to_tell": 1}, "on_each_pair's_order": {"agree": 1, "disagree": 2}}, "HSE06-D3(BJ) against r²SCAN+rVV10": {"on_each_member's_sign": {"agree": 2, "disagree": 0, "too_close_to_tell": 1}, "on_each_pair's_order": {"agree": 3, "disagree": 0}, "mean_difference": 0.15, "mean_absolute_difference_as_percent_of_the_mean_size": 38.1, "mean_absolute_difference_in_changes_between_members_as_percent_of_their_mean_size": 12.0}, "rev-vdW-DF2 against r²SCAN+rVV10": {"on_each_member's_sign": {"agree": 3, "disagree": 0}, "on_each_pair's_order": {"agree": 3, "disagree": 0}, "mean_difference": 0.08, "mean_absolute_difference_as_percent_of_the_mean_size": 20.3, "mean_absolute_difference_in_changes_between_members_as_percent_of_their_mean_size": 14.0}, "RPBE against r²SCAN+rVV10": {"on_each_member's_sign": {"agree": 2, "disagree": 1}, "on_each_pair's_order": {"agree": 1, "disagree": 2}, "mean_difference": -0.0667, "mean_absolute_difference_as_percent_of_the_mean_size": 133.9, "mean_absolute_difference_in_changes_between_members_as_percent_of_their_mean_size": 274.0}}}]}